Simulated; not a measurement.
{"step": "SiH3CH3* → SiH2CH3* + H*", "covered_by": "PF3*, 5 in the cell, or 3.7 a nm²", "face": "Mo₃Si(110)", "about": "Part of a network of reactions for the thermal atomic layer deposition of Mo3Si on itself. The slab was cut from the crystal at rev-vdW-DF2's lattice (a = 4.891 Å), and is 6.7 Å thick, with its lowest 44% of atoms held and Si outermost. In rev-vdW-DF2 it had the lowest surface energy of 15 endings of 5 low-index faces that aren't polar, each in its smallest cell, at chemical potentials midway between those of the film's equilibria with its two neighbouring solids. In rev-vdW-DF2's tests of this slab with Cl, CO and an adatom, a finer k-mesh than the energies' moved an energy of adsorption by up to 0.008 eV (0.5%), a wider cell (where the site was the same) by 0.005 eV (0.3%), and more held layers by 0.05 eV (3.1%), where the percentages are of those energies' mean size.", "method": "Plane-wave PAW DFT in our DFT code. rev-vdW-DF2 made the structures and vibrations, from starts that learned potentials proposed, and r²SCAN+rVV10, optB88-vdW and RPBE are single points on those structures. optB88-vdW is close kin to rev-vdW-DF2, so their agreement shows little. RPBE has no dispersion, so it binds large fragments too weakly, to the slab and to each other. A star marks what is adsorbed. Energies are electronic, with no zero-point energy unless they say so. PET-MAD ran with D3 dispersion. The slab is Mo48Si24, with its lowest 32 atoms held, in a cell of 1.35 nm² by 25 Å, with a dipole correction. Its k-mesh is 2×2 shifted for structures and 3×3 shifted for energies, which are extrapolated from a Gaussian smearing of 0.2 eV. Each energy had a search for lower electronic states. rev-vdW-DF2's also tested for a magnet, and the other methods have spin only where it found one. In a bond or a structure the slab's atoms are marked (s) and the layer's (l), and z is from the slab's highest atom under the layer alone. Atoms count as bonded within 1.22 times the sum of their covalent radii plus 0.1 Å, and hollows of different stacking aren't told apart. Wavenumbers are with the slab held still, so by the reduced mass the stretch of a bond to one of its atoms is too low, by up to about half where that atom is much the lighter. The layer is held still too, so the stretch of a heavy atom's bond to one of its light atoms can be several times too low. The layer's copies are spectators, and whatever the equation names is added to them. Every structure has that same count, which stay whole on the slab but are arranged anew, and its energy is taken against the layer alone, as its own search arranged it, which needn't be the lowest way. What is added can squeeze the spectators into the rest of a small cell, which can cost more than on a wide face at this coverage. Only a metal atom that is added, bare or in a complex, may bond to spectators, and not if one of its ligands is their like. Any other bond to one counts as another species, and so as another step. Whether such a layer would form, or last at a process's temperature, isn't tested here. Each reactant and product is at its lowest found, in a cell of its own with the whole layer. But SiH3CH3* was sought by landing the free molecule, so a lower form may lie behind a barrier. A path may pass through such a form, and the values still count from the given one.", "the_layer_alone_in_rev-vdW-DF2": {"copies_by_their_bonds": {"P to 1 Mo": 5}}, "search": "The learned potential PET-MAD began 18 scans and 40 guesses with the bonds half made, tried tops in 64 further arrangements of the spectators, and refined the lowest. DFT tried 2 of its lowest paths, and a lower one may exist. Moves between sites, of the spectators too, are taken to be faster than the step.", "known_errors": ["Against 15 barriers of small molecules on Ru, Rh, Ir and NiAl, derived from measurements (three are those of functionals that match molecular beams, one of them RPBE), the mean absolute error was 0.41 eV (46% of the mean size) in rev-vdW-DF2, 0.50 (55%) in r²SCAN+rVV10, 0.35 (39%) in optB88-vdW and 0.16 (18%) in RPBE. On average rev-vdW-DF2 put the 7 from the gas 0.56 eV (77%) too low, the 5 splittings on the surface 0.29 eV (31%) too low and the 3 recombinations 0.28 eV (22%) too high. In rev-vdW-DF2, 29 differences between them of over 0.2 eV (0.87 on average) were 58% off, and 86% had the right sign. So rev-vdW-DF2 missed our pass mark (0.2 eV and 25%, with differences under 50% off and 85% right in sign). RPBE met it. Trends between faces are barely tested. No measured case had a halogen, a precursor or a large ligand, or was on Mo or a silicide.", "That check is of clean faces. Among spectators only two values were checked, water's binding among O on Ru and CO's barrier to burning among O on Rh (with 0.44 of a layer, against the measured 0.5), and the mean absolute error was 0.18 eV (20% of the mean size) in rev-vdW-DF2, 0.33 (37%) in r²SCAN+rVV10, 0.18 (21%) in optB88-vdW and 0.27 (30%) in RPBE. These are too few for a pass.", "A lower arrangement may exist. A fragment that is no step's reactant has seldom had such a start.", "Of 161 random states and tops on covered faces, a search twice as long from another seed found one lower by over 0.1 eV for 29 (18%), by 1.12 eV at most, and only a higher one for 25. It found one for 1 of the 2 that had none.", "In 14 random cases with no spin in the narrower cells, VASP's r²SCAN+rVV10 gave the saddles' heights over their two ends within 0.008 eV of this program's on average (1.0% of their mean size), and 0.04 eV at worst."], "outcome": "The top is a saddle that was converged on DFT's forces, with a negative curvature along its mode. DFT relaxations from its two sides gave the structures before and after it. Those could stop at 0.05 eV/Å, so either may be a shelf and no true minimum.", "top_above_the_reactants_eV": {"covered": {"rev-vdW-DF2": 0.11, "r²SCAN+rVV10": 0.07, "optB88-vdW": 0.17, "RPBE": 0.11, "range": "0.10 eV, 87% of their mean size (0.10 eV without RPBE)"}, "clean": {"rev-vdW-DF2": 0.31, "r²SCAN+rVV10": 0.26, "optB88-vdW": 0.38, "RPBE": 0.31}}, "top_above_the_free_molecule_eV": {"covered": {"rev-vdW-DF2": -0.86, "r²SCAN+rVV10": -1.04, "optB88-vdW": -0.72, "RPBE": 0.21, "range": "1.25 eV, 177% of their mean size (0.32 eV without RPBE)", "signs": "differ, but only by RPBE's"}, "clean": {"rev-vdW-DF2": -1.12, "r²SCAN+rVV10": -1.28, "optB88-vdW": -0.92, "RPBE": -0.44}}, "top_above_the_products_eV": {"covered": {"rev-vdW-DF2": 0.18, "r²SCAN+rVV10": 0.16, "optB88-vdW": 0.21, "RPBE": 0.12, "range": "0.09 eV, 54% of their mean size (0.05 eV without RPBE)"}, "clean": {"rev-vdW-DF2": 0.29, "r²SCAN+rVV10": 0.31, "optB88-vdW": 0.24, "RPBE": 0.22}}, "reaction_energy_eV": {"covered": {"rev-vdW-DF2": -0.08, "r²SCAN+rVV10": -0.08, "optB88-vdW": -0.04, "RPBE": -0.02, "range": "0.06 eV, of values near zero (0.04 eV without RPBE)", "signs": "too near zero to tell"}, "clean": {"rev-vdW-DF2": 0.02, "r²SCAN+rVV10": -0.05, "optB88-vdW": 0.14, "RPBE": 0.09}}, "rise_of_the_top_from_the_clean_face_eV": {"rev-vdW-DF2": 0.26, "r²SCAN+rVV10": 0.25, "optB88-vdW": 0.2, "RPBE": 0.65, "range": "0.45 eV, 132% of their mean size (0.06 eV without RPBE)", "signs": "agree"}, "entrance": "PET-MAD pressed the molecule through the layer onto the slab and lifted it off in several ways, and DFT relaxed only the highest point of the lowest one or two, with the height of its centre held and springs that keep its bonds from stretching far, which can raise it. A point whose layer then moved by over 0.8 Å is passed over, so the easiest way in may be lower. It lay 3.2 Å from the slab, and at -0.38 eV against the free molecule in rev-vdW-DF2. So no clear barrier over the gas was seen, but the potential may hide one further in. The layer moved by up to 0.6 Å in that relaxation, so a point further in may lie higher.", "rates": {"about": "By transition-state theory, at kT/h over the highest in free energy of the top and the two sides, with no tunnelling, diffusion or count of equivalent paths. Where two fragments meet, a constant is per site, and is to be multiplied by both coverages. The adsorbate's atoms vibrate harmonically on a rigid slab, with imaginary modes and those under 50 cm⁻¹ raised to that, which understates the entropy of what is loosely bound. They leave out the layer's own vibrations and the entropy of its arrangements.", "°C": [200, 300, 400], "forward": {"rev-vdW-DF2_zero_point_change_to_the_top_eV": -0.04, "rev-vdW-DF2_prefactor_over_the_top_at_300_°C_per_s": "2.6e+12", "log10_rate_constant_per_s": {"rev-vdW-DF2": [11.7, 11.9, 12.0], "r²SCAN+rVV10": [12.1, 12.1, 12.2], "optB88-vdW": [11.1, 11.3, 11.5], "RPBE": [11.7, 11.9, 12.0], "range": [1.0, 0.8, 0.7], "range_without_RPBE": [1.0, 0.8, 0.7]}}, "backward": {"rev-vdW-DF2_zero_point_change_to_the_top_eV": 0.03, "rev-vdW-DF2_prefactor_over_the_top_at_300_°C_per_s": "9.7e+11", "log10_rate_constant_per_s": {"rev-vdW-DF2": [9.7, 10.1, 10.3], "r²SCAN+rVV10": [10.0, 10.3, 10.6], "optB88-vdW": [9.5, 9.9, 10.2], "RPBE": [10.4, 10.6, 10.8], "range": [0.9, 0.7, 0.6], "range_without_RPBE": [0.5, 0.4, 0.4]}}, "from_the_gas": {"about": "Of an ideal gas that is trapped at every collision, and then either leaves or takes this step, on 15 sites a nm². It assumes a free way to where the path begins, which may be a ready hole in the layer, so the real chance may be orders of magnitude lower.", "collisions_per_site_and_s_at_10_Pa": [12000.0, 11000.0, 10000.0], "log10_chance_per_collision_if_the_way_in_is_free": {"rev-vdW-DF2": [0.0, 0.0, 0.0], "r²SCAN+rVV10": [0.0, 0.0, 0.0], "optB88-vdW": [0.0, 0.0, -0.2], "RPBE": [-7.5, -7.1, -6.7], "range": [7.5, 7.1, 6.7], "range_without_RPBE": [0.0, 0.0, 0.2]}}}, "in_rev-vdW-DF2": {"apart": {"SiH3CH3*": "Si to 2 Mo and 2 Si; H to 1 Mo (×2)", "SiH2CH3*": "Si to 2 Mo and 2 Si; H to 1 Mo (×2)", "H*": "H to 1 Mo"}, "along_the_path": {"before": {"eV_against_the_top_on_the_structures_mesh": -0.09, "parting_Si5–H8_Å": 1.5, "bonded": "Si to 2 Mo and 2 Si; H to 1 Mo (×2)"}, "top": {"eV_against_the_top_on_the_structures_mesh": 0.0, "parting_Si5–H8_Å": 1.64, "bonded": "Si to 2 Mo and 2 Si; H to 1 Mo (×2); H to 1 Si"}, "after": {"eV_against_the_top_on_the_structures_mesh": -0.11, "parting_Si5–H8_Å": 2.64, "bonded": "Si to 2 Mo and 2 Si; H to 1 Mo (×2); H to 1 Si"}}, "at_the_top": {"bonds_to_the_slab_Å": {"Si5–Si(s)": [2.5, 2.81], "Si5–Mo(s)": [2.55, 2.61], "H6–Mo(s)": [1.83], "H7–Mo(s)": [1.79], "H8–Si(s)": [1.8]}, "own_bonds_Å": {"C1–H2": 1.1, "C1–H3": 1.1, "C1–H4": 1.1, "C1–Si5": 1.87, "Si5–H6": 1.69, "Si5–H7": 1.75, "Si5–H8": 1.64}, "bader_charge_e": -0.37, "bader_charges_e": {"C1": -0.7, "H2": 0.05, "H3": 0.05, "H4": 0.05, "Si5": 1.84, "H6": -0.52, "H7": -0.46, "H8": -0.68}, "work_function_eV": {"the_layer_alone": 5.36, "with_it": 4.97}, "wavenumbers_cm-1": "66 167 191 216 226 254 548 586 677 703 780 809 955 965 1200 1232 1395 1401 1487 1522 1647 2961 3044 3057", "to_the_nearest_spectators_Å": ["C1–F(l) 2.82", "H8–F(l) 2.87", "Si5–F(l) 3.21"], "structure_Å": "C1 0.00 0.00 3.38; H2 0.08 -0.94 3.93; H3 -0.80 0.61 3.82; H4 0.95 0.55 3.45; Si5 -0.46 -0.29 1.59; H6 0.17 -1.84 1.34; H7 -0.98 1.36 1.34; H8 -1.96 -0.91 1.78; Mo(s) 0.15 -1.76 -0.48; Mo(s) -0.69 1.27 -0.42; Si(s) -2.30 -0.91 0.01; Si(s) 1.72 0.46 -0.02; F(l) 2.34 -1.51 2.91; F(l) -3.03 -3.47 2.49; F(l) -3.07 0.96 2.97"}}, "notes": ["In RPBE the reactant lies above the free molecule at this structure, so barriers and rates from that state mean little there."], "doubts": ["Some of these results are doubtful; see the notes after them."], "notes_on_the_results": {"doubts": ["On a rigid slab the saddle has no imaginary mode, so its lowest one is left out of the rates."]}, "run_times": ["a search for a fragment's layers with the learned potential PET-MAD (120 atoms): 2,661 s on 16 vCPUs (AMD EPYC).", "anneals by molecular dynamics, and relaxations with a learned potential, and not DFT (92 atoms): 115 s on one shared H100.", "relaxations with a learned potential, and not DFT (92 atoms): 2 s on one shared H100.", "rev-vdW-DF2 relaxation of a slab in our DFT code, 5 runs (92 atoms): 112 to 484 s each on 16 vCPUs (AMD EPYC, Intel Xeon).", "rev-vdW-DF2 single point on a slab in our DFT code, with a search for lower electronic states, 4 runs (92 to 100 atoms): 53 to 733 s each on 16 vCPUs (AMD EPYC, Intel Xeon).", "a search for a fragment's poses with the learned potential PET-MAD (80 atoms): 609 s on 16 vCPUs (AMD EPYC).", "a search for a step's saddles with the learned potential PET-MAD, 2 runs (80 to 100 atoms): 1,213 to 1,577 s each on 16 vCPUs (AMD EPYC, Intel Xeon).", "a search for a fragment's poses among spectators with the learned potential PET-MAD (100 atoms): 1,513 s on 16 vCPUs (Intel Xeon).", "rev-vdW-DF2 search for a saddle and its ends in our DFT code, with the learned potential PET-MAD choosing the steps (100 atoms): 2,040 s on 16 vCPUs (Intel Xeon).", "r²SCAN+rVV10 single point on a slab in our DFT code, with a search for lower electronic states, 2 runs (92 to 100 atoms): 255 to 369 s each on 16 vCPUs (AMD EPYC, Intel Xeon).", "optB88-vdW single point on a slab in our DFT code, with a search for lower electronic states, 2 runs (92 to 100 atoms): 110 to 302 s each on 16 vCPUs (Intel Xeon).", "RPBE single point on a slab in our DFT code, with a search for lower electronic states, 2 runs (92 to 100 atoms): 54 to 73 s each on 16 vCPUs (AMD EPYC).", "rev-vdW-DF2 force constants of an adsorbate by finite differences in our DFT code, 2 runs (100 atoms): 668 to 1,466 s each on 16 vCPUs (Intel Xeon)."]}